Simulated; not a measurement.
{"formula": "EuTc(PO4)2", "space_group": "C2/m", "property": "electric field gradients and quadrupole couplings", "method": {"name": "r²SCAN", "program": "dft", "known_error": "In our tests on 74 crystals, none a known magnet or with a U, 83 quadrupole couplings lay typically 10% from the measured ones, but small ones can be far off, and in four salts with nearly degenerate d orbitals Fe's Mössbauer splittings were mostly 1.6 to 3 times too large."}, "notes": ["The gradients are for atoms at rest. Vzz is the tensor's principal value of largest size. A coupling is the size of eQVzz/h, for the isotope's tabulated quadrupole moment Q (Stone, IAEA, INDC(NDS)-0833, 2021). A site's number counts its element's sites in the structure's order.", "Spin–orbit coupling is left out, which can move the gradients at and beside Eu. In our tests it moved some heavy elements' by next to nothing, and Bi's in Bi₂Se₃ by over half.", "We haven't compared a gradient at Eu with measurement, so the known error doesn't cover it.", "The gradients are those of the magnetic state, whose order, uneven filling of the orbitals or slight distortion can give a site a gradient or an asymmetry that the structure's symmetry forbids. Where it makes a site's atoms differ, the largest is given. An NQR line leaves out the hyperfine field of that order, which would split it.", "The remaining notes are on the crystal's structure and ground state.", "r²SCAN can make the volume of a compound of divalent Eu 5% too small.", "r²SCAN can give a metal moments that are too large, or that the real one lacks, and can choose the wrong order."], "caution": "Some of these results are doubtful; see the notes after them.", "structure": {"cell": {"a": 8.013, "b": 5.269, "c": 7.254, "beta": 93.06}, "sites": [["Eu", "2a", 0, 0, 0], ["Tc", "2c", 0, 0, 0.5], ["P", "4i", 0.3677, 0, 0.7209], ["O", "4i", 0.2438, 0, 0.5542], ["O", "4i", 0.2967, 0, 0.91], ["O", "8j", 0.0205, 0.2587, 0.2925]], "relaxed_in": "r²SCAN", "starting_structure": "a calculated one from the Open Quantum Materials Database"}, "values": {"sites": {"Eu": {"Vzz_1e21_V_per_m2": -16.9, "asymmetry": 0.68, "isotope": "151Eu", "quadrupole_coupling_size_MHz": 370, "highest_NQR_line_MHz": 103}, "Tc": {"Vzz_1e21_V_per_m2": -5.44, "asymmetry": 0.05, "isotope": "99Tc", "quadrupole_coupling_size_MHz": 17.0, "highest_NQR_line_MHz": 2.83}, "P": {"Vzz_1e21_V_per_m2": -2.38, "asymmetry": 0.13}, "O1": {"Vzz_1e21_V_per_m2": 10.5, "asymmetry": 0.4, "Vzz_axis": "at 13° to its shortest bond (to P)", "isotope": "17O", "quadrupole_coupling_size_MHz": 6.52, "highest_NQR_line_MHz": 1.9}, "O2": {"Vzz_1e21_V_per_m2": 7.71, "asymmetry": 0.23, "Vzz_axis": "towards a neighbouring P", "isotope": "17O", "quadrupole_coupling_size_MHz": 4.77, "highest_NQR_line_MHz": 1.42}, "O3": {"Vzz_1e21_V_per_m2": 9.65, "asymmetry": 0.47, "Vzz_axis": "at 15° to its shortest bond (to P)", "isotope": "17O", "quadrupole_coupling_size_MHz": 5.97, "highest_NQR_line_MHz": 1.72}}}, "ground_state": {"method": "r²SCAN", "program": "dft", "energy_above_hull_meV_per_atom": 0, "magnetic_order": "ferrimagnetic", "kind_of_order_is_decided_in_this_method": false}, "notes_on_the_results": {"notes": ["By Löwdin's projections, O1's p orbital along the axis of Vzz holds 1.52 electrons, and the two across it 1.77 each on average; O2's p orbital along the axis of Vzz holds 1.56 electrons, and the two across it 1.75 each on average; O3's p orbital along the axis of Vzz holds 1.53 electrons, and the two across it 1.76 each on average. These counts move charge from anions to cations, so they compare only between sites with like neighbours, and to about 0.03 electron. In our tests such counts followed large changes of a gradient, but not always those of about 10%.", "At Eu, Tc and P, a coarser mesh of k-points may change the gradient by up to a quarter, or by 0.04 × 10²¹ V/m² where it is small.", "The remaining notes are on the crystal's structure and ground state.", "The magnetic order is undecided, since the lowest states are too close to rank with confidence.", "r²SCAN puts europium's filled 4f states too high, which often closes a gap, and then makes its magnetic order unreliable. In that functional the crystal's electrons nearly fill whole bands, so the real one may well be a semiconductor."]}, "run_times": {"this_property": ["r²SCAN single point with electric field gradients, 2 runs (12 atoms, spin-polarised): 94 s (1,280 k-points) and 1.8 min (576 k-points) on 16 vCPUs.", "r²SCAN single point (12 atoms, 576 k-points, spin-polarised): 94 s on 16 vCPUs (Intel Xeon).", "Together these used 79 vCPU-minutes."]}}